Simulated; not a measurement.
{"formula": "BaSrAu2Sb2", "space_group": "P-3m1", "property": "optical response and colour of a metal", "method": {"name": "r²SCAN+rVV10", "program": "dft", "known_error": "In our tests on 21 metals, its reflectance near 633 nm missed the measured one by 4 percentage points in the median, but by 19 to 28 in copper, TiN and AuAl₂, and in an earlier test by 38 in VN."}, "notes": ["The spectrum is that of independent particles, without local fields or spin–orbit coupling. The free electrons' damping isn't calculated, but taken as 0.1 eV. The transitions between bands are smeared by 0.1 eV, and their lifetimes, which would smooth peaks and dips, are left out.", "A reflectance is a flat surface's at normal incidence, and the colour is that of its mirror reflection in daylight. They and ε are means over polarisations. The film is free-standing and has that mean ε, and the sunlight is AM1.5G. The sphere is far smaller than the wavelength, and a value for a range is a mean over photon energy.", "r²SCAN+rVV10 puts the filled d bands of Au too high, so any transitions from them begin too low, in a true metal by some tenths of an eV."], "caution": "Some of these results are doubtful; see the notes after them.", "structure": {"cell": {"a": 4.737, "c": 8.975}, "sites": [["Ba", "1a", 0, 0, 0], ["Sr", "1b", 0, 0, 0.5], ["Au", "2d", "1/3", "2/3", 0.269], ["Sb", "2d", "1/3", "2/3", 0.7423]], "relaxed_in": "r²SCAN+rVV10", "starting_structure": "a calculated one from the Open Quantum Materials Database"}, "values": {"unscreened_plasma_energy_of_free_electrons_eV": null, "polarisation_of_plasmon_and_onset": "none, as they are those of the mean ε", "lowest_plasmon_eV": null, "interband_onset_eV": null, "reflectance_percent": {"450 nm": 48, "550 nm": 51, "633 nm": 47, "650 nm": 46}, "permittivity_at_633_nm": {"ε1": 17, "ε2": 17}, "interband_ε2": {"0.5 eV": 12, "0.75 eV": 10, "1 eV": 7.2, "1.25 eV": 6.2, "1.5 eV": 9.2, "2 eV": 18, "3 eV": 9.4, "5 eV": 6.3}, "colour_CIELAB": {"L*": 76, "a*": -5, "b*": 3, "C*": 6}, "sunlight_absorbed_by_an_opaque_piece_percent": 57, "daylight_through_a_10_nm_film_percent": 20, "width_of_hyperbolic_range_eV": 0.0, "absorption_of_a_small_sphere_in_water_um2_per_um3": {"400 to 700 nm": 14, "700 to 1350 nm": 2.5}, "mean_interband_ε2_from_800_to_2500_nm": 8.5}, "ground_state": {"method": "r²SCAN+rVV10", "program": "dft", "energy_above_hull_meV_per_atom": 0, "magnetic_order": "none"}, "notes_on_the_results": {"notes": ["In this method it is a semimetal, whose few free carriers depend on how the Fermi level is smeared. Their plasma energy comes out about 1.2 eV (1.4 across c and 0.4 along c), which is too rough to count as a value, and the plasmon gets none either.", "Up to 8 eV, the mean ε₂ of the transitions between bands has a local peak of 24 at 2.2 eV. It is already over 1 at 0.3 eV, the lowest energy that is looked at, so no onset is given.", "At 633 nm, depending on the polarisation, it reflects 49% across c and 41% along c, a contrast of 8 points.", "The absorption of a small sphere of it in water has no strong, clear peak between 0.5 and 5 eV, but rises to 71 μm² per μm³ by 5 eV. The sphere's plasmon needs ε₁ near −3.5 and a small ε₂.", "From 3.93 eV to 6.93 eV, ε₁ is negative for one polarisation and positive for another, and that is the widest of several such stretches. But to count as hyperbolic it has to be larger in size than ε₂ in both, and no such range is 0.05 eV wide. Within that stretch it comes nearest at 4.80 eV, where ε is −2.6 + 6.6i across c and 4.5 + 7.8i along c."]}, "run_times": {"this_property": ["r²SCAN+rVV10 single point with independent-particle optics (6 atoms, 405 k-points, 58 empty bands): 25 min on 4 vCPUs (AMD EPYC)."]}}